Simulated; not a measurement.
{"formula": "Sr8Sb5I", "space_group": "I-4", "property": "relaxed structure and formation energy", "method": {"name": "r²SCAN+rVV10", "program": "dft"}, "notes": ["A learned potential took the relaxation's first steps, and DFT finished it. No distortion of lower symmetry was looked for, except any that an order of spins or orbitals brings, so the crystal may be unstable against one.", "The values with spin–orbit coupling rest on a further run, with no atom moved. All the others leave it out.", "The hull is built from a list of measured and predicted phases of these elements, in the same method. Most of those were relaxed by a learned potential and then loosely by DFT, which in a few left the potential's cell as it was.", "A label such as Sr1 counts that element's sites, in the structure's order.", "Our list of phases has no other structure of this formula, so none was compared.", "The gap in r²SCAN+rVV10 is typically 20 to 30% too narrow, by our tests.", "With spin–orbit coupling a gap in r²SCAN+rVV10 is usually too narrow, so it needn't be nearer the real one than the gap without."], "values": {"formation_energy_eV_per_atom": -1.381, "energy_above_hull_meV_per_atom": 0, "cohesive_energy_eV_per_atom": 3.59, "band_gap_eV": 1.6, "gap_is_direct": true, "least_direct_gap_eV": 1.6, "density_g_per_cm3": 4.79, "volume_Å3_per_atom": 35.59, "magnetic_order": "none", "formation_energy_with_spin_orbit_eV_per_atom": -1.38, "band_gap_with_spin_orbit_eV": 1.43, "least_direct_gap_with_spin_orbit_eV": 1.43, "dimensions_of_bonding": 3, "is_polar": false, "nearest_neighbours_Å": {"Sr–Sb": 3.26, "Sr–I": 3.46}, "neighbours": {"Sr1": "5 Sb at 3.26 to 3.67 Å, 1 I at 3.74 Å and 3 Sr (1 at 3.74, 1 at 3.97 and 1 at 3.99 Å)", "Sr2": "5 Sb at 3.31 to 3.56 Å, 1 I at 3.46 Å and 3 Sr (1 at 3.64, 1 at 3.74 and 1 at 3.97 Å)", "Sb1": "8 Sr (4 at 3.30 and 4 at 3.52 Å)", "Sb2": "8 Sr at 3.26 to 3.67 Å", "I": "8 Sr (4 at 3.46 and 4 at 3.74 Å)"}, "lowest_mixture_of_other_formulas": [{"formula": "Sr3Sb2", "space_group": "Pnma", "share_of_atoms": 0.714, "formation_energy_eV_per_atom": -1.257, "structure_is_by_analogy": true}, {"formula": "Sr2SbI", "space_group": "C2/c", "share_of_atoms": 0.286, "formation_energy_eV_per_atom": -1.586, "structure_is_from": "OQMD"}], "energy_above_that_mixture_meV_per_atom": -31}, "structure": {"cell": {"a": 9.994, "c": 9.977}, "sites": [["Sr", "8g", 0.0743, 0.3146, 0.933], ["Sr", "8g", 0.075, 0.166, 0.3023], ["Sb", "2a", 0, 0, 0], ["Sb", "8g", 0.1321, 0.249, 0.6181], ["I", "2c", 0, 0.5, 0.25]], "relaxed_in": "r²SCAN+rVV10", "before_relaxation": {"source": "a calculated one from the Alexandria database", "space_group": "I-4", "cell": {"a": 10.084, "c": 10.072}, "sites": [["Sr", "8g", 0.0734, 0.3134, 0.9312], ["Sr", "8g", 0.0741, 0.1669, 0.303], ["Sb", "2a", 0, 0, 0], ["Sb", "8g", 0.1323, 0.2488, 0.6177], ["I", "2c", 0, 0.5, 0.25]]}}, "notes_on_the_results": {"notes": ["The formation energy is relative to fcc Sr (ferromagnetic in r²SCAN+rVV10, unlike the real metal; the moments lower that metal by about 8 meV per Sr atom), rhombohedral Sb and solid I₂.", "The relaxed crystal is itself among the listed phases, one from Alexandria.", "No moments survive from a start with parallel spins.", "The band gap is direct, at Γ."], "on_the_method": {"known_error": "On compounds with a large volume per atom in our tests, it missed measured formation enthalpies by 0.06 eV per atom and volumes by 1.7% on average. Its competing phases and elements may have used any of our builds. Put on one zero, their energies agreed within 0.13 meV per atom in nine of ten, but about one magnetic run in fifty ended in another state."}}, "run_times": {"relaxation_and_ground_state": ["The learned potential PET-MAD, first guess at the structure, which DFT may not use (14 atoms): 11 s on 4 vCPUs (AMD EPYC).", "r²SCAN+rVV10 single point, 2 runs (14 atoms): 7 s (16 k-points) and 45 s (3×3×3 k-mesh, spin-polarised) on 4 vCPUs (Intel Xeon).", "r²SCAN+rVV10 relaxation, 2 runs (14 atoms): 8 s (72 k-points, 2 steps) and 17 s (3×3×3 k-mesh, 5 steps) on 16 vCPUs.", "r²SCAN+rVV10 single point with band energies (14 atoms, 3×3×3 k-mesh, bands at 34 k-points): 23 s on 16 vCPUs (Intel Xeon).", "r²SCAN+rVV10 single point with band energies (14 atoms, 3×3×3 k-mesh, bands at 9 k-points): 17 s on 4 vCPUs (Intel Xeon).", "r²SCAN+rVV10+SOC single point with band energies, 2 runs (14 atoms, 16 k-points): 25 s (bands at 8 k-points) and 49 s (with a search for the band edges over many further k-points) on 16 vCPUs (Intel Xeon).", "Together these used 38 vCPU-minutes."]}}